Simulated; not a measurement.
{"formula": "ZrCo4Zn8", "space_group": "I4/mmm", "property": "magnetocrystalline anisotropy and orbital moments", "method": {"name": "r²SCAN with spin–orbit coupling, in the projected form, by second variation, summed by tetrahedra, without the spins' canting", "program": "dft", "known_error": "On 20 ferromagnetic metals in our tests, given their measured structures and orders, it had the measured easy direction for 16 and the anisotropy constant within a factor of two for 10, but another order can reverse its sign. r²SCAN has no unique form for spins that can tilt. On 60 random magnets with small cells, in the DFT code but with smearing, older PAW data and coarser k-meshes, the spin–orbit part in its multicollinear form, which we trust less, differed from the projected form's by a median of 21%, and had the other sign for 6."}, "notes": ["The anisotropy field is 2K/M, the magnetic hardness is √(K/μ₀M²), and the bound on the energy product is for a coercivity as large as that field.", "The anisotropy is for 0 K, and includes the dipolar energy. We haven't tested the orbital moments against measurements.", "An element's sites are numbered as they come in the structure.", "The remaining notes are on the crystal's structure and ground state.", "r²SCAN puts the magnetic metals Cr, Fe and Co too low in energy beside many of their compounds, so one that has been made can seem unstable, most of all where that element is among its competing phases.", "r²SCAN can give a metal moments that are too large, or that the real one lacks, and can choose the wrong order."], "values": {"anisotropy_constant_MJ_per_m3": 0.51, "anisotropy_energy_meV_per_magnetic_atom": 0.14, "easy_axis": "c", "direction_is_clear_of_the_k_point_error": true, "anisotropy_field_T": 3.2, "magnetic_hardness_parameter": 1.98, "bound_on_the_energy_product_kJ_per_m3": 33, "spin_magnetisation_T": 0.4, "orbital_moments_μB": {"spins along c": {"Zr": 0.004, "Co": 0.073, "Zn1": -0.002}, "spins along a": {"Zr": -0.009, "Co": 0.073, "Zn1": -0.001}}}, "structure": {"cell": {"a": 8.518, "c": 4.843}, "sites": [["Zr", "2a", 0, 0, 0], ["Co", "8f", 0.25, 0.25, 0.25], ["Zn", "8i", 0.3389, 0, 0], ["Zn", "8j", 0.2801, 0.5, 0]], "relaxed_in": "r²SCAN", "starting_structure": "a calculated one from the Alexandria database"}, "ground_state": {"method": "r²SCAN", "program": "dft", "energy_above_hull_meV_per_atom": 31, "magnetic_order": "ferromagnetic"}, "notes_on_the_results": {"notes": ["Spin–orbit coupling is added to the collinear state by second variation. In r²SCAN the spin moments within atomic spheres are Zr 0.20, Co 1.55 μB.", "The easy axis is c. Spins at right angles to it, along a, cost 0.139 meV per magnetic atom more, so K = 0.51 MJ/m³, to within about 0.01 from the k-points and how they are summed.", "In meV per magnetic atom, the energy along a less that along c is made of +0.111 from spin–orbit coupling in second variation with smearing, +0.007 from removing the smearing and +0.020 from the dipolar fields between the atoms (without a sample's shape). Half the change in each element's spin–orbit energy is Zr +0.006, Co +0.066, Zn +0.036. That splits what two elements cause together equally between them, and would add up to the first part if second order were exact.", "Orbital moments are means over a site's atoms, projected on orthogonalised (Löwdin) atomic orbitals, in second variation, and positive where parallel to the atom's spin.", "The dipolar part is summed over the spin density of the run without spin–orbit coupling. It leaves out each atom's field on itself, taking an atom to be all the points that lie nearest to it.", "In its projected form, r²SCAN sees the spin density only along the direction that is being tested, so a tilt of the spins away from that direction has no exchange field. Symmetry lets the spins cant when they lie along some of these directions. The projected form leaves out the energy of that canting, which can exceed the whole anisotropy, and reverse its sign.", "The finest k-mesh has 2,880 points. The directions' energies are summed on it by tetrahedra, which have no smearing but converge more slowly with the k-mesh. The density, the spin and orbital moments and the elements' shares have a Gaussian smearing of 0.1 eV. The PAW data and the cutoff, of 561 eV, are the defaults of the DFT code."]}, "run_times": {"this_property": ["r²SCAN single point (13 atoms, 360 k-points, spin-polarised): 62 s on 4 vCPUs (Intel Xeon).", "NumPy and SciPy, dipolar sum over the spin density: 12 s on 4 vCPUs (Intel Xeon).", "r²SCAN single point with force-theorem magnetic anisotropy, continued from the converged state (13 atoms, 360 k-points, 2,880-point k-mesh for the non-self-consistent bands, spin-polarised): 9.4 min on 4 vCPUs (Intel Xeon).", "Together these used 43 vCPU-minutes."]}}